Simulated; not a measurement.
{"formula": "Pb2ScAlSe5", "space_group": "Cmc2_1", "property": "electric field gradients and quadrupole couplings", "method": {"name": "r²SCAN+rVV10", "program": "dft", "known_error": "In our tests on 74 crystals, 83 quadrupole couplings of various elements lay typically 10% from the measured ones, and within 25% four times in five, though small ones can be far off."}, "notes": ["The gradients are for atoms at rest. Vzz is the tensor's principal value of largest size. A coupling is the size of eQVzz/h, for the isotope's tabulated quadrupole moment Q (Stone, IAEA, INDC(NDS)-0833, 2021). A site's number counts its element's sites in the structure's order.", "Spin–orbit coupling is left out, which can move the gradients at and beside Pb. In our tests it moved some heavy elements' by next to nothing, and Bi's in Bi₂Se₃ by over half.", "We haven't compared a gradient at Pb1 and Pb2 with measurement, so the known error doesn't cover it.", "The remaining notes are on the crystal's structure and ground state.", "Without spin–orbit coupling, the gap in r²SCAN+rVV10 of a compound of Pb, Bi or Po can be far wider than the real one, as it is in PbTe and Bi₂Te₃.", "With spin–orbit coupling a gap in r²SCAN+rVV10 is usually too narrow, so it needn't be nearer the real one than the gap without."], "caution": "Some of these results are doubtful; see the notes after them.", "structure": {"cell": {"a": 3.952, "b": 17.922, "c": 12.99}, "sites": [["Pb", "4a", 0, 0.122, 0], ["Pb", "4a", 0, 0.1316, 0.3497], ["Sc", "4a", 0, 0.2016, 0.7053], ["Al", "4a", 0, 0.4404, 0.1052], ["Se", "4a", 0, 0.0435, 0.7116], ["Se", "4a", 0, 0.296, 0.3475], ["Se", "4a", 0, 0.3106, 0.0595], ["Se", "4a", 0, 0.3498, 0.6892], ["Se", "4a", 0, 0.4942, 0.4491]], "relaxed_in": "r²SCAN+rVV10", "starting_structure": "a calculated one from the Alexandria database"}, "values": {"sites": {"Pb1": {"Vzz_1e21_V_per_m2": 24.0, "asymmetry": 0.03}, "Pb2": {"Vzz_1e21_V_per_m2": -10.6, "asymmetry": 0.91}, "Sc": {"Vzz_1e21_V_per_m2": 0.24, "asymmetry": 0.41, "isotope": "45Sc", "quadrupole_coupling_size_MHz": 1.28, "highest_NQR_line_MHz": 0.271}, "Al": {"Vzz_1e21_V_per_m2": -1.18, "asymmetry": 0.35, "Vzz_axis": "towards a neighbouring Se", "isotope": "27Al", "quadrupole_coupling_size_MHz": 4.19, "highest_NQR_line_MHz": 1.23}, "Se1": {"Vzz_1e21_V_per_m2": 12.9, "asymmetry": 0.53}, "Se2": {"Vzz_1e21_V_per_m2": 6.55, "asymmetry": 0.55}, "Se3": {"Vzz_1e21_V_per_m2": 7.68, "asymmetry": 0.21}, "Se4": {"Vzz_1e21_V_per_m2": -13.7, "asymmetry": 0.5}, "Se5": {"Vzz_1e21_V_per_m2": -4.92, "asymmetry": 0.87}}}, "ground_state": {"method": "r²SCAN+rVV10", "program": "dft", "energy_above_hull_meV_per_atom": 0, "magnetic_order": "none"}, "notes_on_the_results": {"notes": ["By Löwdin's projections, Al's p orbital along the axis of Vzz holds 0.60 electrons, and the two across it 0.56 each on average. These counts move charge from anions to cations, so they compare only between sites with like neighbours, and to about 0.03 electron. In our tests an imbalance of under 0.2 electron followed the gradient poorly.", "Where the asymmetry is near 1, Vzz's sign and axis say little."]}, "run_times": {"this_property": ["r²SCAN+rVV10 single point with electric field gradients (18 atoms, 120 k-points): 42 s on 16 vCPUs (Intel Xeon).", "r²SCAN+rVV10 single point (18 atoms, 120 k-points): 45 s on 16 vCPUs (Intel Xeon).", "Together these used 23 vCPU-minutes."]}}